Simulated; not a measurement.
{"material": "Y(0001) on GaN(10−10) (wurtzite structure)", "family": "metal films on ceramics with which they would react", "design": {"metal": "Y(0001)", "substrate": "GaN(10-10)"}, "interface": "Y(0001) on GaN(10−10) (wurtzite structure)", "metal_structure": "hcp", "model": "A clean film on a clean face, at 0 K. It is strained to a common cell with at least six of its atoms to a layer, and never to a smaller one or a multiple of that, even where the two lattices match, so it usually meets the face at many different sites. The work of adhesion is the work to part them, or twice the metal's surface energy if that is less. The contact angle follows from it by the Young–Dupré equation.", "method": "r²SCAN+rVV10 with PAW at 450 eV, in the DFT code. The learned potential PET-MAD searched for the face's reconstruction and the film's placing, and DFT relaxed the lowest that it found, with the ceramic's lower half held and the film's outer layers rigid. There is no dipole correction. Each material's crystal and surface energy, and an insulator's band edges, were calculated once beforehand, and aren't among this design's timed runs.", "check_against_measurements": {"summary": "This method failed its check. On 45 pairs that would react, changes in the work of adhesion were 1.3 J/m² from those of liquid drops, mostly read at second hand, where 0.45 was allowed and predicting none gives 0.94. Under half of the large changes had the right sign. The drops' works were divided by 0.78, for temperature. A real drop lies on the products of its reaction, while this film lies on the unreacted crystal. The angle was not scored, and the height and any barrier are unchecked.", "properties": {}}, "warnings": ["A barrier below about 1 eV may be no barrier at all, since r²SCAN's Fermi level stops near its own conduction edge, which lies up to 0.8 eV below HSE06's."], "work_of_adhesion_J_per_m2": 2.42, "work_to_part_J_per_m2": 3.04, "work_to_part_before_sides_relax_J_per_m2": 4.32, "work_to_part_by_PET_MAD_J_per_m2": 2.6, "given_back_as_sides_relax_J_per_m2": {"film": 0.24, "ceramic": 1.05}, "contact_angle_degrees": 0, "metal_surface_energy_J_per_m2": 1.21, "ceramic_surface_energy_mean_of_both_faces_J_per_m2": 2.07, "first_layer_above_highest_ceramic_atom_angstrom": 1.96, "first_layer_to_nearest_ceramic_atom": {"Y–Ga": {"least_angstrom": 2.79, "mean_angstrom": 2.91, "film_atoms": 11, "film_atoms_near_the_least": 11, "near_means_within_angstrom": 0.35}, "Y–N": {"least_angstrom": 2.38, "mean_angstrom": 2.84, "film_atoms": 11, "film_atoms_near_the_least": 7, "near_means_within_angstrom": 0.35}}, "in_the_top_angstrom_of_a_cell_of_the_bare_face": "2 N and 2 Ga", "area_angstrom2": 131.4, "film_principal_strains": [0.026, 0.0003], "angle_as_laid_between_film_shortest_in_plane_bond_and_face_shortest_repeat_degrees": 30.6, "k_mesh": [4, 2, 1], "electron_barrier_with_HSE06_edges_eV": 0.55, "ceramic_HSE06_gap_on_its_mesh_eV": 3.25, "barrier_range_over_the_middle_atoms_eV": 0.58, "barrier_definition": "The bulk's HSE06 conduction edge, lined up on the electrostatic potential at the slab's middle atoms, less the slab's r²SCAN+rVV10 Fermi level. The range is the span of those atoms' line-ups. That span is between single sites of a thin, relaxed slab, and isn't the mean's error. In 173 test designs the innermost atoms alone moved the mean by at most about 0.25 eV.", "bulk_HSE06_and_r2SCAN_edges_seconds_on_16_CPUs": 12, "structure_relaxed_by_PET_MAD": {"cell_angstrom": [[-6.352, 0.0, 0.0], [-3.176, -20.691, 0.0], [0.0, 0.0, 28.171]], "elements": ["Ga", "Ga", "Ga", "Ga", "Ga", "Ga", "Ga", "Ga", "N", "N", "N", "N", "N", "N", "N", "N", "Ga", "Ga", "Ga", "Ga", "Ga", "Ga", "Ga", "Ga", "N", "N", "N", "N", "N", "N", "N", "N", "Ga", "Ga", "Ga", "Ga", "Ga", "Ga", "Ga", "Ga", "N", "N", "N", "N", "N", "N", "N", "N", "Ga", "Ga", "Ga", "Ga", "Ga", "Ga", "Ga", "Ga", "N", "N", "N", "N", "N", "N", "N", "N", "Ga", "Ga", "Ga", "Ga", "Ga", "Ga", "Ga", "Ga", "N", "N", "N", "N", "N", "N", "N", "N", "Ga", "Ga", "Ga", "Ga", "Ga", "Ga", "Ga", "Ga", "N", "N", "N", "N", "N", "N", "N", "N", "Y", "Y", "Y", "Y", "Y", "Y", "Y", "Y", "Y", "Y", "Y", "Y", "Y", "Y", "Y", "Y", "Y", "Y", "Y", "Y", "Y", "Y", "Y", "Y", "Y", "Y", "Y", "Y", "Y", "Y", "Y", "Y", "Y", "Y", "Y", "Y", "Y", "Y", "Y", "Y", "Y", "Y", "Y", "Y"], "positions_angstrom": [[-6.354, -15.36, 5.717], [-6.354, -10.187, 5.717], [-6.354, -5.014, 5.717], [-3.177, -15.36, 5.717], [-3.177, -10.187, 5.717], [-3.177, -5.014, 5.717], [-6.354, -20.532, 5.717], [-3.177, -20.532, 5.717], [-6.354, -13.566, 5.5], [-6.354, -8.393, 5.5], [-6.354, -3.22, 5.5], [-3.178, -13.566, 5.5], [-3.178, -8.393, 5.5], [-3.178, -3.22, 5.5], [-6.354, -18.738, 5.5], [-3.178, -18.738, 5.5], [-4.766, -12.948, 6.298], [-4.766, -7.775, 6.298], [-4.766, -2.602, 6.298], [-7.942, -12.948, 6.298], [-1.59, -7.775, 6.298], [-1.59, -2.602, 6.298], [-4.766, -18.121, 6.298], [-7.942, -18.121, 6.298], [-4.765, -11.006, 6.34], [-4.765, -5.833, 6.34], [-4.765, -0.661, 6.34], [-7.942, -11.006, 6.34], [-1.589, -5.833, 6.34], [-1.589, -0.661, 6.34], [-4.765, -16.179, 6.34], [-7.942, -16.179, 6.34], [-4.764, -15.51, 8.232], [-4.764, -10.337, 8.232], [-4.764, -5.164, 8.232], [-7.941, -15.51, 8.232], [-1.588, -10.337, 8.232], [-1.588, -5.164, 8.232], [-4.764, -20.682, 8.232], [-7.941, -20.682, 8.232], [-4.764, -13.561, 8.232], [-4.764, -8.388, 8.232], [-4.764, -3.215, 8.232], [-7.941, -13.561, 8.232], [-1.588, -8.388, 8.232], [-1.588, -3.215, 8.232], [-4.764, -18.734, 8.232], [-7.941, -18.734, 8.232], [-6.353, -12.922, 9.114], [-6.353, -7.802, 9.13], [-6.352, -2.59, 9.128], [-3.176, -12.965, 9.141], [-3.176, -7.726, 9.09], [-3.176, -2.619, 9.127], [-6.352, -18.125, 9.148], [-3.176, -18.118, 9.122], [-6.354, -10.972, 9.144], [-6.352, -5.852, 9.095], [-6.353, -0.631, 9.164], [-3.176, -11.008, 9.121], [-3.177, -5.782, 9.158], [-3.177, -0.664, 9.116], [-6.353, -16.157, 9.161], [-3.177, -16.165, 9.127], [-6.353, -15.428, 10.957], [-6.358, -10.365, 10.995], [-6.352, -5.221, 10.878], [-3.178, -15.567, 10.956], [-3.178, -10.273, 10.879], [-3.178, -5.149, 11.03], [-3.178, -0.075, 10.933], [-6.354, 0.054, 10.992], [-6.353, -13.485, 10.976], [-6.357, -8.41, 11.018], [-6.351, -3.265, 10.962], [-3.175, -13.597, 11.012], [-3.179, -8.347, 10.91], [-3.179, -3.204, 10.99], [-6.35, -18.792, 11.001], [-3.177, -18.69, 10.987], [-4.757, -12.92, 11.98], [-4.748, -7.802, 11.947], [-4.761, -2.667, 11.996], [-7.945, -12.927, 11.984], [-1.609, -7.787, 11.941], [-1.59, -2.669, 11.989], [-4.759, -18.138, 12.002], [-7.943, -18.138, 11.997], [-4.744, -10.89, 11.978], [-4.774, -5.783, 12.008], [-4.771, -0.591, 12.032], [-7.968, -10.886, 11.998], [-1.581, -5.772, 12.003], [-1.586, -0.601, 12.028], [-4.774, -16.072, 12.025], [-7.936, -16.082, 12.016], [-6.357, -12.599, 14.439], [-3.192, -10.743, 13.712], [-6.384, -9.078, 13.996], [-6.361, -16.304, 13.775], [-3.185, -14.643, 13.768], [-6.35, -20.054, 13.714], [-9.528, -18.194, 14.556], [-6.36, -23.742, 14.534], [-9.53, -21.729, 13.807], [-6.364, -27.306, 14.018], [-9.522, -25.552, 13.653], [-7.377, -14.541, 16.976], [-4.065, -12.554, 16.921], [-7.31, -10.649, 17.033], [-7.234, -18.201, 16.968], [-4.189, -16.226, 17.021], [-7.371, -21.82, 17.012], [-4.208, -20.154, 17.006], [-7.319, -25.72, 17.038], [-10.413, -23.845, 16.936], [-4.126, -8.806, 16.859], [-10.467, -27.549, 16.852], [-6.283, -12.539, 19.828], [-3.106, -10.658, 19.828], [-6.283, -8.777, 19.828], [-6.283, -16.301, 19.828], [-3.106, -14.42, 19.828], [-6.283, -20.063, 19.828], [-9.459, -18.182, 19.828], [-6.283, -23.825, 19.828], [-9.459, -21.944, 19.828], [-6.283, -27.587, 19.828], [-9.459, -25.706, 19.828], [-7.342, -14.42, 22.671], [-4.165, -12.539, 22.671], [-7.342, -10.658, 22.671], [-7.342, -18.182, 22.671], [-4.165, -16.301, 22.671], [-7.342, -21.944, 22.671], [-4.165, -20.063, 22.671], [-7.342, -25.706, 22.671], [-10.518, -23.825, 22.671], [-4.165, -8.777, 22.671], [-10.518, -27.587, 22.671]]}, "structure_relaxed_by_DFT": {"cell_angstrom": [[-6.352, 0.0, 0.0], [-3.176, -20.691, 0.0], [0.0, 0.0, 28.171]], "elements": ["Ga", "Ga", "Ga", "Ga", "Ga", "Ga", "Ga", "Ga", "N", "N", "N", "N", "N", "N", "N", "N", "Ga", "Ga", "Ga", "Ga", "Ga", "Ga", "Ga", "Ga", "N", "N", "N", "N", "N", "N", "N", "N", "Ga", "Ga", "Ga", "Ga", "Ga", "Ga", "Ga", "Ga", "N", "N", "N", "N", "N", "N", "N", "N", "Ga", "Ga", "Ga", "Ga", "Ga", "Ga", "Ga", "Ga", "N", "N", "N", "N", "N", "N", "N", "N", "Ga", "Ga", "Ga", "Ga", "Ga", "Ga", "Ga", "Ga", "N", "N", "N", "N", "N", "N", "N", "N", "Ga", "Ga", "Ga", "Ga", "Ga", "Ga", "Ga", "Ga", "N", "N", "N", "N", "N", "N", "N", "N", "Y", "Y", "Y", "Y", "Y", "Y", "Y", "Y", "Y", "Y", "Y", "Y", "Y", "Y", "Y", "Y", "Y", "Y", "Y", "Y", "Y", "Y", "Y", "Y", "Y", "Y", "Y", "Y", "Y", "Y", "Y", "Y", "Y", "Y", "Y", "Y", "Y", "Y", "Y", "Y", "Y", "Y", "Y", "Y"], "positions_angstrom": [[-6.354, -15.36, 5.717], [-6.354, -10.187, 5.717], [-6.354, -5.014, 5.717], [-3.177, -15.36, 5.717], [-3.177, -10.187, 5.717], [-3.177, -5.014, 5.717], [-6.354, -20.532, 5.717], [-3.177, -20.532, 5.717], [-6.354, -13.566, 5.5], [-6.354, -8.393, 5.5], [-6.354, -3.22, 5.5], [-3.178, -13.566, 5.5], [-3.178, -8.393, 5.5], [-3.178, -3.22, 5.5], [-6.354, -18.738, 5.5], [-3.178, -18.738, 5.5], [-4.766, -12.948, 6.298], [-4.766, -7.775, 6.298], [-4.766, -2.602, 6.298], [-7.942, -12.948, 6.298], [-1.59, -7.775, 6.298], [-1.59, -2.602, 6.298], [-4.766, -18.121, 6.298], [-7.942, -18.121, 6.298], [-4.765, -11.006, 6.34], [-4.765, -5.833, 6.34], [-4.765, -0.661, 6.34], [-7.942, -11.006, 6.34], [-1.589, -5.833, 6.34], [-1.589, -0.661, 6.34], [-4.765, -16.179, 6.34], [-7.942, -16.179, 6.34], [-4.764, -15.51, 8.232], [-4.764, -10.337, 8.232], [-4.764, -5.164, 8.232], [-7.941, -15.51, 8.232], [-1.588, -10.337, 8.232], [-1.588, -5.164, 8.232], [-4.764, -20.682, 8.232], [-7.941, -20.682, 8.232], [-4.764, -13.561, 8.232], [-4.764, -8.388, 8.232], [-4.764, -3.215, 8.232], [-7.941, -13.561, 8.232], [-1.588, -8.388, 8.232], [-1.588, -3.215, 8.232], [-4.764, -18.734, 8.232], [-7.941, -18.734, 8.232], [-6.352, -12.94, 9.116], [-6.352, -7.802, 9.131], [-6.352, -2.597, 9.143], [-3.176, -12.961, 9.168], [-3.176, -7.732, 9.101], [-3.176, -2.616, 9.124], [-6.353, -18.126, 9.164], [-3.175, -18.122, 9.122], [-6.352, -10.989, 9.093], [-6.352, -5.853, 9.089], [-6.352, -0.634, 9.148], [-3.175, -10.996, 9.124], [-3.176, -5.785, 9.132], [-3.176, -0.664, 9.098], [-6.353, -16.155, 9.15], [-3.176, -16.169, 9.103], [-6.351, -15.428, 10.981], [-6.343, -10.394, 10.926], [-6.35, -5.235, 10.898], [-3.172, -15.563, 10.937], [-3.169, -10.256, 10.921], [-3.174, -5.146, 11.011], [-3.176, -0.085, 10.932], [-6.35, 0.045, 11.001], [-6.347, -13.483, 10.959], [-6.345, -8.428, 10.983], [-6.347, -3.277, 10.955], [-3.172, -13.594, 11.02], [-3.168, -8.329, 10.908], [-3.17, -3.201, 10.963], [-6.349, -18.802, 10.996], [-3.169, -18.698, 10.961], [-4.778, -12.911, 12.014], [-4.752, -7.825, 11.952], [-4.754, -2.679, 11.988], [-7.915, -12.914, 12.013], [-1.583, -7.789, 11.949], [-1.584, -2.685, 11.993], [-4.743, -18.139, 11.992], [-7.948, -18.142, 12.0], [-4.752, -10.87, 11.969], [-4.762, -5.784, 11.994], [-4.764, -0.602, 12.015], [-7.936, -10.858, 11.97], [-1.581, -5.756, 11.986], [-1.583, -0.609, 12.015], [-4.763, -16.073, 11.996], [-7.934, -16.08, 12.005], [-6.384, -12.881, 14.577], [-3.159, -10.98, 13.75], [-6.383, -9.415, 13.71], [-6.323, -16.421, 13.795], [-3.149, -14.725, 13.707], [-6.298, -20.052, 13.707], [-9.56, -18.284, 14.571], [-6.378, -23.743, 14.532], [-9.508, -21.771, 13.821], [-6.348, -27.252, 13.888], [-9.469, -25.484, 13.684], [-7.508, -14.667, 16.99], [-4.11, -12.594, 16.976], [-7.416, -10.677, 16.96], [-7.321, -18.262, 17.007], [-4.308, -16.242, 16.956], [-7.471, -21.858, 16.98], [-4.333, -20.244, 16.949], [-7.436, -25.803, 16.965], [-10.484, -23.91, 16.983], [-4.27, -8.873, 16.801], [-10.586, -27.626, 16.811], [-6.39, -12.596, 19.76], [-3.214, -10.715, 19.76], [-6.39, -8.834, 19.76], [-6.39, -16.358, 19.76], [-3.214, -14.477, 19.76], [-6.39, -20.12, 19.76], [-9.567, -18.239, 19.76], [-6.39, -23.882, 19.76], [-9.567, -22.001, 19.76], [-6.39, -27.644, 19.76], [-9.567, -25.763, 19.76], [-7.449, -14.477, 22.602], [-4.273, -12.596, 22.602], [-7.449, -10.715, 22.602], [-7.449, -18.239, 22.602], [-4.273, -16.358, 22.602], [-7.449, -22.001, 22.602], [-4.273, -20.12, 22.602], [-7.449, -25.763, 22.602], [-10.625, -23.882, 22.602], [-4.273, -8.834, 22.602], [-10.625, -27.644, 22.602]]}, "work_of_adhesion_is_capped": "The calculated work to part is larger than the metal's own work of cohesion, so the work of adhesion is the latter. The work to part is the interface's, and a margin of under about 0.1 J/m² doesn't settle which would break first.", "notes_on_the_results": {"warnings": ["By PET-MAD's energies of known phases, these two would react, by 1.09 eV an atom. This is their contact before any new phase has grown."]}, "run_times": ["search of a film's placings with PET-MAD (140 atoms): 85 s on 16 vCPUs (AMD EPYC).", "r²SCAN+rVV10 relaxation of a slab, 5 runs (44 to 140 atoms): 32 to 1,337 s each on 16 vCPUs (Intel Xeon).", "r²SCAN+rVV10 levels of a slab (140 atoms): 160 s on 16 vCPUs (Intel Xeon)."]}